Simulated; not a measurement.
{"formula": "NaSrBO3", "space_group": "P2_1/c", "property": "refractive index and optical absorption", "method": {"name": "r²SCAN by independent particles, moved to HSE06's gap, without excitons, local fields, phonons or spin–orbit coupling", "program": "dft", "known_error": "In our tests on 54 crystals with direct gaps over 1.2 eV, it missed the refractive index measured below the gap by 3% on average, while Abbe numbers were about a quarter too high, and absorption near the edge was often only half the measured."}, "notes": ["The remaining notes are on the crystal's structure and ground state.", "The gap in r²SCAN is typically 20 to 30% too narrow, by our tests."], "values": {"refractive_index_at_long_wavelengths": 1.66, "electronic_permittivity": 2.75, "refractive_index_at_589_nm": 1.67, "refractive_index_at_589_nm_by_polarisation": {"at 35° from c": 1.65, "along b": 1.68, "at 25° from a": 1.69}, "birefringence_at_long_wavelengths": 0.041, "birefringence_at_589_nm": 0.043, "abbe_number": 62, "onset_of_direct_absorption_at_1_per_μm_eV": 6.45, "onset_above_band_gap_eV": 0.77, "onset_of_direct_absorption_at_10_per_μm_eV": 7.57, "direct_absorption_at_589_nm_per_μm": 0, "efficiency_of_an_ideal_solar_cell_0.5_μm_thick_by_direct_absorption_percent": 0.0}, "structure": {"cell": {"a": 5.32, "b": 9.24, "c": 6.033, "beta": 100.67}, "sites": [["Na", "4e", 0.2432, 0.2415, 0.4648], ["Sr", "4e", 0.2537, 0.5858, 0.2832], ["B", "4e", 0.2523, 0.5808, 0.7612], ["O", "4e", 0.0705, 0.645, 0.8647], ["O", "4e", 0.2275, 0.0607, 0.1882], ["O", "4e", 0.4599, 0.6581, 0.7175]], "relaxed_in": "r²SCAN", "starting_structure": "a calculated one from the Materials Project"}, "ground_state": {"method": "r²SCAN", "program": "dft", "energy_above_hull_meV_per_atom": 0, "magnetic_order": "none"}, "notes_on_the_results": {"notes": ["Every transition is moved up by 1.08 eV, which makes the least direct gap 5.69 eV, as in HSE06. That is also its band gap, to within 0.02 eV.", "The transition across r²SCAN's least direct gap, at Γ, is forbidden or nearly so: its Kane energy 2|p|²/m is under 0.01 eV. The first transition at that point whose mean Kane energy is 1 eV or more lies 0.69 eV higher.", "Direct absorption that is under 1 per μm, but can still matter in a thick piece, begins at the least direct gap of 5.69 eV.", "Some polarisation reaches 1 per μm at 6.38 eV, and at 7.06 eV all of them do, a spread of 0.67 eV. The first polarisation lies along b and the last nearly perpendicular to the ab plane, 90° apart.", "Up to 13 eV, the mean ε₂, smoothed, has a peak of 4.4 at 9.7 eV.", "The onsets share the error of HSE06's gap. In our tests on crystals other than halides to which it gave 4 to 6 eV, HSE06 missed 14 measured band gaps by 0.4 eV on average, nearly always too narrow, and 28 edges of absorption by as much, either way."]}, "run_times": {"this_property": ["HSE06 single point with band energies (24 atoms, 18 k-points, bands at 8 k-points): 30 s on 16 vCPUs (AMD EPYC).", "r²SCAN single point with independent-particle optics, 2 runs (24 atoms, 60 k-points): 30 s (1 k-point for the optics, 63 empty bands) and 6.9 min (86 empty bands) on 4 vCPUs (AMD EPYC).", "Together these used 38 vCPU-minutes."]}}